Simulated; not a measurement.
{"property": "charge levels of a point defect", "host": "α-quartz SiO₂", "formula": "SiO2", "space_group": "P3_221", "defect": "an interstitial F", "symbol": "F_i", "method": "The defects' values and the gaps are calculated by DFT, and not measured. The main ones are the hybrid HSE06's, with PBE0's and r²SCAN's beside them where those were obtained. The program is the DFT code, a plane-wave PAW code, at 420 eV, with one mean-value k-point in each supercell. In every functional the cell is held at r²SCAN's lattice, and the host's sites and the distances between them are r²SCAN's. At each charge r²SCAN relaxed many starts in the small cell (sites, bonds made or broken, spins and random moves), and the best of those in the main cell. HSE06 then relaxed the best few at the charges that might be stable, with further starts where a carrier might settle on one atom. PBE0, whose gap is wider, relaxed HSE06's lowest states again. Charged cells have Kumagai and Oba's correction (Phys. Rev. B 89, 195205), by our own code, with the static permittivity. Band edges are the perfect crystal's in the same functional, a hybrid's from a coarse mesh plus r²SCAN's change to a fine one, and they aren't shifted to the measured gap. As a check of the size, r²SCAN's lowest structures were relaxed again in the large cell. There is no spin–orbit coupling, dispersion term or vibrational energy. Each run's spin is collinear and fixed. Open shells with no net spin were tried only on dangling bonds in a covalent crystal, or where some moments had turned over by themselves. Holes on separate anions were mostly tried only with parallel spins, so their net spin is undecided.", "known_error": "Against 60 measured levels of pairs, most of them in Si and none a deep one in an oxide, this method's HSE06 missed by 0.09 eV on average and by at most 0.42, so close levels or spins may be in the wrong order, and 14 of the 60 came out metastable or at or beyond a band's edge. Against 18 measured binding energies HSE06 missed by 0.21 eV on average and by at most 0.74, nearly always binding too strongly. Other functionals' values weren't checked against measurements. Levels in wide-gap oxides and nitrides are probably less sure, since they move with the share of exact exchange. The large cell moved about 95% of r²SCAN's levels and bindings by 0.09 eV or less, though it tends to move a layered host's further. Searching 61 defects again, with three times the random moves, found a lower state in HSE06 for 5 of them, by 0.2 to 0.5 eV, and at 7 of 183 stable charges.", "definitions": "Each charge has the lowest sites, shape and spin that were found for it, so a level may join states on unlike sites. Levels are thermodynamic. Stable charges, structures and unlabelled values are HSE06's. A level at or just beyond an edge is of a localised state, and may lie inside the real gap, above all where HSE06's is too narrow. Another functional's values are for the same charges, from its own valence band, and may lie outside its own gap. They're left out where no such state was obtained in it, or its lowest isn't counted. A state isn't counted if a carrier has over 30% of its weight spread on the far half of the atoms, so shallow, hydrogen-like levels are missing, and such a donor or acceptor shows as charged across the gap. Nor is one in which the host breaks down at an extreme charge, by joining its anions with more holes than the parts bring or by further atoms leaving their sites, though most that have a milder charge's shape do count, as do most pairs with v_O at +2. Such states weren't searched in full. A state's energy is its cell's less the perfect cell's, with its electrons exchanged at the valence band's top and no reservoir for its atoms. Its nearest atoms are in Å from its middle. An atom's moment is the spin in its share of the cell, which can be a neighbour's dangling bond's. A small v is a vacancy.", "notes_with_values_in_HSE06_unless_they_name_another_method": ["Some of these results are doubtful; see the notes after them."], "band_gap_eV": {"HSE06": 7.78, "PBE0": 8.55, "r2SCAN": 6.6}, "stable_charges_in_HSE06": [1, 0, -1], "charge_transition_levels": [{"transition": "(+1/0)", "above_valence_band_eV": {"HSE06": 0.88, "PBE0": 1.27, "r2SCAN": -0.11, "r2SCAN_in_the_large_cell": -0.09}, "below_conduction_band_in_HSE06_eV": 6.9}, {"transition": "(0/-1)", "above_valence_band_eV": {"HSE06": 2.05, "PBE0": 2.44, "r2SCAN": 1.3, "r2SCAN_in_the_large_cell": 1.3}, "below_conduction_band_in_HSE06_eV": 5.74}], "states": [{"method": "HSE06", "charge": 1, "stable_for_fermi_levels_eV": [0.0, 0.88], "net_spin_μB": 0, "structure": "One F lies between the sites, with 1 O at 1.40 Å.", "energy_eV": {"HSE06": -805.089}, "of_which_Kumagai_Oba_correction_eV": 0.413, "nearest_atoms": ["F 0.00 0.00 0.00", "O 1.29 0.14 0.51"], "next_state_found": {"method": "HSE06", "higher_by_eV": {"HSE06": 1.0}, "net_spin_μB": 2, "structure": "One F lies between the sites, with 1 Si at 1.64 Å. Its largest moments, in μB, are 0.83 on O, 0.44 on O, 0.33 on O and 0.12 on O."}}, {"method": "HSE06", "charge": 0, "stable_for_fermi_levels_eV": [0.88, 2.05], "net_spin_μB": 1, "structure": "One F lies between the sites, with 1 Si at 1.61 Å. Its largest moments, in μB, are 0.81 on O and 0.13 on O.", "energy_eV": {"HSE06": -804.204}, "of_which_Kumagai_Oba_correction_eV": 0, "nearest_atoms": ["F 0.00 0.00 0.00", "Si 0.02 1.42 -0.77", "O -1.40 1.91 -0.16", "O -0.37 3.25 -1.58"], "next_state_found": {"method": "HSE06", "higher_by_eV": {"HSE06": 0.12}, "net_spin_μB": 1, "structure": "One O lies between the sites, with 2 Si at 1.63 to 1.64 Å. One F lies between the sites, with 1 Si at 1.62 Å. A 2-fold site of O is empty, 1.00 Å from the O and 1.46 Å from the F. Those two atoms are 2.34 Å apart. Its largest moments, in μB, are 0.77 on O and 0.15 on O."}}, {"method": "HSE06", "charge": -1, "stable_for_fermi_levels_eV": [2.05, 7.78], "net_spin_μB": 0, "structure": "One F lies between the sites, with 1 Si at 1.70 Å.", "energy_eV": {"HSE06": -802.158}, "of_which_Kumagai_Oba_correction_eV": 0.306, "nearest_atoms": ["F 0.00 0.00 0.00", "Si -0.25 1.56 -0.65"], "next_state_found": {"method": "HSE06", "higher_by_eV": {"HSE06": 0.06}, "net_spin_μB": 0, "structure": "One F lies between the sites, with 1 Si at 1.69 Å."}}], "search": {"charges_tried": [-3, -2, -1, 0, 1, 2], "r2SCAN_relaxations_in_the_small_cell": 437, "r2SCAN_relaxations_in_the_main_cell": 47, "HSE06_relaxations": 30}, "host_crystal": {"lattice": "relaxed in r²SCAN", "primitive_cell_Å": ["4.9208 0.0000 0.0000", "-2.4604 4.2615 0.0000", "0.0000 0.0000 5.4165"], "atoms_Å": ["Si 2.3079 0.0000 3.6110", "Si -1.1539 1.9987 1.8055", "Si 1.3064 2.2628 0.0000", "O -1.0889 3.1153 2.9720", "O 0.3069 1.7608 1.1665", "O 0.7820 3.6469 4.7775", "O 3.2424 0.6146 2.4444", "O 1.3715 1.1462 4.2499", "O 2.7673 2.5007 0.6389"], "static_permittivity_in_r2SCAN_xx_yy_zz": [4.4, 4.4, 4.6], "supercells": {"small": {"atoms": 72, "nearest_image_Å": 10.1}, "main": {"atoms": 144, "nearest_image_Å": 13, "matrix": [[-2, 1, 0], [-2, -3, 0], [2, 1, 2]], "k_point": [0.23, -0.23, -0.25]}, "large": {"atoms": 288, "nearest_image_Å": 16.9}}}, "notes_on_the_results": {"notes_with_values_in_HSE06_unless_they_name_another_method": ["F_i(+1) is metastable: in r²SCAN the same atoms are 0.52 eV lower as another defect, which isn't counted and wasn't itself searched. There: One O lies between the sites, with 1 O at 1.52 Å and 1 Si at 1.65 Å. One F lies 0.48 Å from a 2-fold site of O, with 2 Si at 1.69 to 1.83 Å. Those two atoms are 2.38 Å apart.", "F_i(+1) is metastable: in HSE06 the same atoms are 0.21 eV lower as another defect, which isn't counted and wasn't itself searched. There: One O lies between the sites, with 1 O at 1.45 Å and 1 Si at 1.62 Å. One F lies 0.62 Å from a 2-fold site of O, with 2 Si at 1.72 Å. Those two atoms are 2.37 Å apart. Of the host's other atoms, these have drawn apart: Si–O from 1.61 to 2.31 Å.", "In r²SCAN, at some Fermi levels, the atoms of F_i are lower as another defect of charge +1, which isn't counted. There: One O lies between the sites, with 1 O at 1.52 Å and 1 Si at 1.65 Å. One F lies 0.48 Å from a 2-fold site of O, with 2 Si at 1.69 to 1.83 Å. Those two atoms are 2.38 Å apart."]}, "run_times": ["search of many r²SCAN relaxations, four at a time, in the small cell, 6 runs (73 atoms): 682 to 1,799 s each on 16 vCPUs (AMD EPYC).", "r²SCAN relaxation, in the main cell, 48 runs: 29 to 209 s each on 8 vCPUs (AMD EPYC).", "HSE06 band edges, in the primitive cell (9 atoms): 14 s on 32 vCPUs (AMD EPYC).", "r²SCAN band edges, in the primitive cell, 2 runs (9 atoms): 5 to 16 s each on 32 vCPUs (AMD EPYC).", "HSE06 relaxation, in the main cell, 31 runs: 5 to 21 s each on one H100.", "HSE06 relaxation, in the main cell, which ended unfinished: 23 s on one H100.", "r²SCAN relaxation, in the large cell: 27 s on 32 vCPUs (AMD EPYC).", "r²SCAN relaxation, in the large cell, 3 runs: 5 to 9 s each on one H100.", "PBE0 relaxation, in the main cell, 4 runs: 5 to 8 s each on one H100.", "PBE0 band edges, in the primitive cell (9 atoms): 12 s on 32 vCPUs (AMD EPYC)."]}